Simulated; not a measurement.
{"formula": "PuI3", "space_group": "Cmcm", "property": "Bader charges", "method": {"name": "r²SCAN+rVV10, with Bader's analysis of the density", "program": "our DFT code", "known_error": "In our tests on over 100 crystals, our DFT code's and VASP's mean charges of an element differed by 0.01 e in the median, and by about 0.3 e at most, in perchlorates, where our DFT code's match a calculation with all the electrons."}, "notes": ["A Bader charge is not an oxidation state: in a salt it's usually smaller, and in an alloy it also counts how the atoms share the space.", "Our own script averages the atoms' charges, and gives any maximum of the density on a bond between two like atoms of a non-metal or metalloid to those atoms.", "The values leave out spin–orbit coupling.", "The remaining notes are on the crystal's structure and ground state.", "A partly filled 5f shell has several states in r²SCAN, and a calculation can end in one that is up to 0.1 eV per atom above the lowest, with another gap and another ranking of the magnetic orders.", "r²SCAN puts the filled 5f levels of plutonium too high and the empty ones too low, so the real gap may be much wider than r²SCAN's, as it was by 1.5 to 2 eV in our tests of three dioxides.", "r²SCAN+rVV10 can choose the wrong magnetic order, or give one to a crystal that really has none."], "caution": "The crystal's structure or ground state is in some doubt; see the notes after the results.", "values": {"mean_charges_e": {"Pu": 1.75, "I": -0.58}, "mean_basin_volumes_Å3": {"Pu": 22.2, "I": 42.5}}, "structure": {"cell": {"a": 4.278, "b": 14.075, "c": 9.952}, "sites": [["Pu", "4c", 0, 0.2403, 0.25], ["I", "4c", 0, 0.5793, 0.25], ["I", "8f", 0, 0.1463, 0.567]], "relaxed_in": "r²SCAN+rVV10", "starting_structure": "a calculated one from the Materials Project"}, "ground_state": {"method": "r²SCAN+rVV10", "program": "our DFT code", "energy_above_hull_meV_per_atom": 0, "magnetic_order": "ferromagnetic", "kind_of_order_is_decided_in_this_method": false}, "notes_on_the_results": {"notes": ["The remaining notes are on the crystal's structure and ground state.", "The ground state's moments on plutonium are the spins alone, without the orbital moments that spin–orbit coupling brings. The real moments on plutonium, and their order, may be quite different, or they may vanish.", "The magnetic order is undecided, since an order that lay near or below parallel spins in rougher runs has no final run on this structure.", "A distortion to a lower symmetry strains the crystal by up to 0.5% and shifts atoms by up to 0.02 Å, which is averaged out in the structure that is given."]}, "run_times": {"this_property": ["Our DFT code, r²SCAN+rVV10 single point with Bader charges (16 atoms, 80 k-points, spin-polarised): 2.8 min on 16 vCPUs (AMD EPYC)."]}}